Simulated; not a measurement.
{"material": "amorphous SiO₂/largely crystalline HfO₂ with an oxide layer of 50% Dy and 50% Zr, at 3.6×10¹⁴ cations/cm²", "family": "thinner and thicker dipole layers between amorphous silica and largely crystalline hafnia", "design": {"dopant": "Dy", "codopant": "Zr", "share": 50, "cations": 4}, "added_cations_1e14_per_cm2": {"Dy": 1.81, "Zr": 1.81}, "method": "Learned potentials made this structure. NEP89 quenched the two films, and PET-MAD relaxed them, and then, with every mass set to 25 u, melted the middle of the stack at 5000 K, held it at 3200 K for 4.5 ps, cooled it to 1400 K in 9 ps and then to 100 K, and relaxed it. r²SCAN in our DFT code at 500 eV (PAW, Γ point, dipole correction) then relaxed it for up to 12 steps, towards 0.12 eV/Å. Atoms tagged 0 stayed where the potentials put them, and those tagged 2 moved as one body. The undoped stacks' and crystalline oxides' values were calculated beforehand in our DFT code, with the same PAW files. A threshold shift is the vacuum step of a blank, which is the same stack with a layer of HfO₂, less this stack's. The learned potential is poor for open 4f shells, so it melted Y in place of Dy, and only the DFT relaxation tells the two apart. There Dy is trivalent, with its 4f electrons held in the core, so their levels are left out of the gap. The blank's layer has as many cations as this one. What HSE06 adds to the blank is taken from a blank with eight. No cell was tested for whether bonds still join the silica to the hafnia.", "check_against_measurements": "At this dose the method failed its check. With La, Al and Y, mean shifts from the blank were 0.165 V off, where predicting no shift gives 0.166, though the three came out in the measured order. From the stack with no layer, which wasn't the check's zero, they were 0.05 V off. The measured values were interpolated or scaled from other doses, and the other elements and quantities are unchecked at this one. Measured with Dy alone, in other stacks: about −0.25 V from a 1 nm cap, of which an unknown share reached the interface (Van Elshocht et al., Journal of Vacuum Science and Technology B 27, 209, 2009). No measured shift was compared for Zr.", "limits": "There is no silicon channel, gate metal or fixed charge, and the layer was put at the interface by hand. The potentials have no explicit long-range electrostatics. PET-MAD's energies favour large dipoles more than r²SCAN's do, so it probably exaggerates differences between layers. The slab's free faces can set its gap. The melt's height is fixed by an assumed volume for each oxide, which the added thickness mostly repeats.", "note": "This is one small glass. Its step scatters from glass to glass by 0.6 to 1.2 V, depending on the layer, so only the mean of many is a prediction. A state's shares are as our DFT code divides it among the atoms, and another division would give other shares.", "caution": "Some of these results are doubtful; see the notes after them.", "zero_of_the_shifts": "The blank only adds HfO₂ to HfO₂, which should shift nothing, yet its vacuum step lies 0.21 ± 0.05 V from that of the stack with no layer, for an unknown cause. So the zero of these shifts is unsure by about that much, and those from the blank were mostly more negative than the measured ones. This layer's mean shift is negative from the blank and positive from the stack with no layer, so the calculation doesn't show which way it moves a threshold.", "threshold_shift_of_all_cells_V": {"mean": -0.064, "standard_error": 0.065, "cells": 128, "mean_from_the_stack_with_no_layer": 0.15}, "r2SCAN": {"vacuum_step_hafnia_less_silica_eV": -1.44, "slab_gap_eV": 4.187, "highest_filled_state_shares": {"Si": 0.01, "O": 0.94, "Hf": 0.03, "Zr": 0.0, "Dy": 0.02}, "lowest_empty_state_shares": {"Si": 0.0, "O": 0.4, "Hf": 0.59, "Zr": 0.01, "Dy": 0.0}, "threshold_shift_V": -0.138, "largest_force_left_eV_per_angstrom": 0.102, "dopants": {"Dy": {"effective_coordination_number": 5.09, "oxygen_bond_angstrom": 2.231, "share_of_its_oxygens_on_Si": 0.27, "share_of_its_oxygens_on_Hf": 1.0}, "Zr": {"effective_coordination_number": 4.84, "oxygen_bond_angstrom": 2.047, "share_of_its_oxygens_on_Si": 0.4, "share_of_its_oxygens_on_Hf": 0.7}}, "Si_O_Si_bridges": 43, "oxygens_on_one_Si": 10, "O_O_bonds": 0}, "structure_from_the_learned_potentials": {"cell_angstrom": [10.5, 10.5, 28.0], "elements": "Si O O O O Si O Si O O O O O O O O Si O O O O Si Si O Si Si Si Si O O O O O O O O O Si O O O Si Si O O O Si O Si Si Si Si O O Si O O O O O O O Si Si O O Si Si O Si O O O O O O O Hf O O O O O O Hf Hf Hf Hf Hf Hf Hf O O Hf Hf Hf Hf Hf Hf Hf Hf Hf Hf O O O O O Hf O O O Hf O O Hf O O O O O O O O O O O O O Hf O O Hf O O O O O Hf O O O O O O O O O Zr O Dy O O Dy Zr", "tags": "00000110011001011111111110001000100000011011111001110100100101001111111022111212111212111222212111111221221221112122111222122212221122221112211211111111111", "positions_angstrom": [[9.438, 1.567, 7.431], [3.667, 6.087, 7.59], [10.252, 8.343, 5.81], [7.912, 2.169, 7.584], [0.241, 3.894, 8.712], [9.591, 9.068, 11.856], [4.473, 3.014, 13.286], [0.986, 3.529, 7.338], [6.335, 0.138, 7.345], [6.228, 5.734, 12.053], [6.239, 10.261, 10.543], [3.45, 8.221, 9.113], [4.907, 9.695, 5.453], [0.695, 1.857, 11.127], [9.073, 8.654, 8.309], [3.639, 6.337, 11.457], [2.339, 5.411, 11.541], [6.363, 1.634, 12.278], [2.827, 3.871, 11.439], [4.617, 0.397, 13.945], [1.25, 6.056, 15.703], [5.2, 6.624, 11.192], [5.472, 1.729, 13.676], [0.179, 8.833, 13.009], [10.329, 5.058, 9.776], [6.342, 1.71, 7.7], [2.511, 9.424, 8.523], [1.383, 8.343, 6.014], [10.339, 0.918, 13.622], [2.467, 2.821, 7.461], [5.47, 8.047, 7.394], [5.261, 2.635, 6.884], [8.03, 3.841, 13.296], [9.355, 0.16, 6.65], [1.267, 4.969, 6.664], [10.402, 2.577, 6.575], [9.43, 6.233, 9.05], [3.481, 10.419, 5.865], [10.253, 1.352, 8.825], [1.711, 10.273, 9.656], [5.335, 6.459, 9.571], [2.72, 5.62, 6.344], [3.397, 2.533, 12.128], [9.438, 4.461, 11.004], [6.04, 1.95, 9.327], [5.486, 8.139, 11.724], [0.68, 1.97, 12.757], [7.583, 8.795, 6.065], [6.082, 9.27, 6.53], [5.73, 1.273, 10.781], [6.796, 8.91, 11.203], [8.933, 7.659, 9.544], [2.229, 6.995, 5.58], [9.778, 10.333, 10.883], [9.071, 9.065, 6.721], [2.196, 9.582, 5.295], [6.688, 1.084, 17.48], [1.453, 8.596, 7.62], [3.56, 4.339, 5.677], [7.431, 7.948, 10.052], [3.37, 10.364, 7.505], [9.876, 7.84, 10.841], [4.518, 7.212, 8.402], [3.714, 2.834, 6.364], [4.492, 3.009, 17.046], [1.215, 5.664, 10.412], [5.975, 2.356, 16.696], [9.418, 4.371, 12.632], [1.936, 0.469, 15.583], [0.406, 0.664, 10.096], [4.132, 1.573, 11.046], [3.457, 1.497, 5.434], [0.307, 9.827, 20.679], [3.811, 2.053, 20.887], [9.641, 8.072, 15.155], [7.174, 3.488, 16.976], [5.496, 9.133, 19.093], [7.31, 0.581, 22.267], [5.629, 3.573, 19.166], [7.306, 9.827, 20.68], [2.379, 3.207, 15.457], [3.746, 5.83, 16.785], [9.88, 0.07, 16.606], [5.558, 6.988, 22.698], [7.323, 4.702, 18.602], [3.809, 0.579, 22.266], [8.869, 7.495, 16.931], [7.297, 9.878, 18.551], [2.074, 7.201, 17.213], [2.058, 8.418, 21.163], [9.059, 3.171, 21.183], [9.057, 4.545, 22.652], [2.06, 1.731, 22.703], [0.516, 7.002, 14.099], [5.558, 8.418, 21.163], [0.167, 9.875, 18.529], [2.44, 1.993, 16.929], [3.694, 9.695, 15.263], [5.592, 6.98, 16.301], [3.972, 4.584, 18.48], [3.615, 9.822, 18.564], [7.308, 5.837, 22.278], [3.808, 5.838, 22.277], [9.184, 5.712, 17.953], [9.058, 6.986, 22.698], [5.557, 9.792, 22.63], [7.536, 6.401, 15.689], [2.056, 4.545, 22.652], [5.559, 3.17, 21.184], [4.993, 8.223, 14.916], [1.887, 5.781, 18.576], [6.196, 2.12, 15.078], [0.308, 5.837, 22.276], [9.44, 5.88, 13.313], [3.806, 4.578, 20.698], [0.309, 0.581, 22.266], [4.05, 0.463, 16.92], [3.728, 8.414, 17.095], [0.328, 8.209, 17.322], [0.307, 4.579, 20.696], [5.558, 4.546, 22.651], [7.309, 4.579, 20.697], [2.075, 8.553, 19.061], [0.308, 2.056, 20.887], [9.061, 9.79, 22.631], [2.057, 6.987, 22.696], [1.845, 0.532, 18.413], [3.808, 7.301, 20.881], [0.307, 7.3, 20.879], [9.058, 8.416, 21.163], [0.402, 2.957, 17.223], [9.033, 3.428, 19.084], [2.06, 3.17, 21.183], [9.059, 1.73, 22.705], [7.308, 7.3, 20.88], [7.31, 2.055, 20.889], [0.169, 3.469, 13.097], [9.021, 0.58, 18.908], [0.342, 4.442, 18.521], [5.561, 1.73, 22.705], [2.059, 9.792, 22.631], [2.36, 3.316, 18.85], [8.914, 8.534, 18.944], [3.804, 9.826, 20.678], [5.381, 5.433, 14.824], [8.006, 9.095, 12.302], [7.114, 8.502, 17.056], [1.825, 5.757, 13.049], [7.091, 5.498, 13.845], [1.96, 8.5, 14.886], [3.185, 4.906, 14.776], [5.861, 5.986, 18.205], [2.268, 1.793, 13.003], [8.96, 1.982, 17.295], [0.335, 9.972, 14.938]]}, "structure_after_r2SCAN": {"cell_angstrom": [10.5, 10.5, 28.0], "elements": "Si O O O O Si O Si O O O O O O O O Si O O O O Si Si O Si Si Si Si O O O O O O O O O Si O O O Si Si O O O Si O Si Si Si Si O O Si O O O O O O O Si Si O O Si Si O Si O O O O O O O Hf O O O O O O Hf Hf Hf Hf Hf Hf Hf O O Hf Hf Hf Hf Hf Hf Hf Hf Hf Hf O O O O O Hf O O O Hf O O Hf O O O O O O O O O O O O O Hf O O Hf O O O O O Hf O O O O O O O O O Zr O Dy O O Dy Zr", "tags": "00000110011001011111111110001000100000011011111001110100100101001111111022111212111212111222212111111221221221112122111222122212221122221112211211111111111", "positions_angstrom": [[9.438, 1.567, 7.431], [3.667, 6.087, 7.59], [10.252, 8.343, 5.81], [7.912, 2.169, 7.584], [0.241, 3.894, 8.712], [9.605, 9.073, 11.837], [4.51, 3.034, 13.234], [0.986, 3.529, 7.338], [6.335, 0.138, 7.345], [6.344, 5.748, 11.999], [6.276, 10.261, 10.545], [3.45, 8.221, 9.113], [4.907, 9.695, 5.453], [0.708, 1.85, 11.121], [9.073, 8.654, 8.309], [3.728, 6.25, 11.435], [2.393, 5.374, 11.481], [6.432, 1.693, 12.218], [2.829, 3.819, 11.371], [4.702, 0.427, 13.864], [1.404, 6.094, 15.617], [5.273, 6.603, 11.161], [5.547, 1.768, 13.611], [0.232, 8.855, 12.955], [10.36, 5.073, 9.76], [6.342, 1.71, 7.7], [2.511, 9.424, 8.523], [1.383, 8.343, 6.014], [10.386, 0.928, 13.62], [2.467, 2.821, 7.461], [5.47, 8.047, 7.394], [5.261, 2.635, 6.884], [8.108, 3.849, 13.272], [9.355, 0.16, 6.65], [1.267, 4.969, 6.664], [10.402, 2.577, 6.575], [9.43, 6.233, 9.05], [3.481, 10.419, 5.865], [10.253, 1.352, 8.825], [1.711, 10.269, 9.655], [5.37, 6.457, 9.538], [2.72, 5.62, 6.344], [3.43, 2.513, 12.093], [9.508, 4.462, 11.0], [6.045, 1.951, 9.311], [5.492, 8.13, 11.695], [0.727, 1.969, 12.745], [7.583, 8.795, 6.065], [6.082, 9.27, 6.53], [5.769, 1.274, 10.761], [6.812, 8.904, 11.203], [8.938, 7.656, 9.537], [2.229, 6.995, 5.58], [9.762, 10.343, 10.87], [9.071, 9.065, 6.721], [2.196, 9.582, 5.295], [6.813, 1.08, 17.395], [1.453, 8.596, 7.62], [3.56, 4.339, 5.677], [7.441, 7.939, 10.055], [3.37, 10.364, 7.505], [9.888, 7.846, 10.826], [4.518, 7.212, 8.402], [3.714, 2.834, 6.364], [4.623, 3.023, 16.965], [1.27, 5.677, 10.358], [6.1, 2.358, 16.617], [9.499, 4.374, 12.62], [2.047, 0.461, 15.537], [0.407, 0.662, 10.091], [4.17, 1.537, 11.035], [3.457, 1.497, 5.434], [0.455, 9.823, 20.589], [3.959, 2.049, 20.797], [9.776, 8.059, 15.099], [7.306, 3.482, 16.887], [5.64, 9.122, 19.0], [7.458, 0.577, 22.178], [5.779, 3.557, 19.075], [7.453, 9.823, 20.591], [2.473, 3.223, 15.403], [3.876, 5.841, 16.722], [9.985, 0.045, 16.549], [5.705, 6.984, 22.609], [7.46, 4.691, 18.515], [3.957, 0.576, 22.176], [9.008, 7.494, 16.868], [7.437, 9.884, 18.468], [2.214, 7.192, 17.165], [2.206, 8.414, 21.074], [9.206, 3.168, 21.093], [9.204, 4.542, 22.562], [2.207, 1.727, 22.613], [0.64, 7.018, 14.016], [5.706, 8.414, 21.073], [0.305, 9.886, 18.447], [2.574, 2.001, 16.86], [3.81, 9.696, 15.173], [5.718, 7.009, 16.238], [4.12, 4.573, 18.393], [3.762, 9.82, 18.472], [7.455, 5.834, 22.188], [3.955, 5.834, 22.187], [9.332, 5.698, 17.854], [9.205, 6.983, 22.608], [5.704, 9.788, 22.54], [7.661, 6.41, 15.637], [2.204, 4.542, 22.562], [5.707, 3.166, 21.094], [5.151, 8.252, 14.843], [2.009, 5.764, 18.501], [6.286, 2.145, 14.998], [0.455, 5.833, 22.186], [9.541, 5.884, 13.282], [3.954, 4.574, 20.608], [0.457, 0.577, 22.176], [4.192, 0.473, 16.836], [3.85, 8.424, 16.992], [0.472, 8.214, 17.247], [0.455, 4.575, 20.607], [5.706, 4.542, 22.562], [7.456, 4.576, 20.607], [2.237, 8.542, 18.977], [0.456, 2.052, 20.798], [9.209, 9.786, 22.541], [2.205, 6.983, 22.607], [1.988, 0.522, 18.339], [3.956, 7.297, 20.792], [0.455, 7.297, 20.79], [9.206, 8.413, 21.074], [0.537, 2.921, 17.167], [9.163, 3.424, 18.988], [2.208, 3.166, 21.093], [9.207, 1.726, 22.615], [7.456, 7.297, 20.79], [7.458, 2.052, 20.799], [0.24, 3.47, 13.104], [9.161, 0.594, 18.835], [0.471, 4.426, 18.439], [5.709, 1.726, 22.616], [2.207, 9.789, 22.542], [2.505, 3.307, 18.769], [9.058, 8.539, 18.86], [3.951, 9.822, 20.588], [5.488, 5.458, 14.772], [8.024, 9.075, 12.302], [7.253, 8.506, 16.988], [1.895, 5.725, 12.989], [7.197, 5.521, 13.805], [2.088, 8.523, 14.728], [3.296, 4.923, 14.712], [5.996, 5.979, 18.135], [2.314, 1.768, 12.975], [9.087, 1.972, 17.204], [0.452, 9.962, 14.882]]}, "notes_on_the_results": {"known_limit": "Where our DFT code holds a lanthanide's 4f shell in the core, it uses pslibrary's PAW files with an added f projector. That projector was set by agreement with VASP, so a repeat in VASP isn't wholly independent. "}, "run_times": ["melt and quench of 2 cells with the learned potential PET-MAD, 64 runs (155 atoms): 1,913 to 5,503 s each on 4 vCPUs (AMD EPYC, Intel Xeon).", "r²SCAN relaxation in our DFT code, 128 runs (155 atoms): 96 to 713 s each on 16 vCPUs (AMD EPYC, Intel Xeon).", "HSE06 single point in our DFT code, 4 runs (155 atoms): 552 to 812 s each on 16 vCPUs (AMD EPYC)."]}